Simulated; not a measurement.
{"formula": "AlP", "space_group": "F-43m", "property": "a dopant's or impurity's charge states, levels and formation energy", "of": {"defect": "Re on Al's site"}, "series": ["Guests on Al's site in AlP (F-43m)", "Re on Al's site in different crystals"], "results": {"r²SCAN": {"method": {"name": "r²SCAN supercell at one k-point, searched from several starting structures in PBEsol, corrected for its size, and set against HSE06's band edges, with the energies of the states that are stable or nearly so from a larger supercell of 128 atoms", "program": "VASP 6.6.1 for the supercells and the alignment of the band edges, and our DFT code for the host's permittivities, gap in HSE06 and competing phases, with our own scripts for the search, the relaxations and the size correction", "known_error": "As it's run here, against 33 measured levels of 4d and 5d metals on a site (21 in Si or Ge), this method was 0.18 eV off on average, or 14% of the gap (35% at worst), and mostly too high, where guessing mid-gap is 26% off. Any that it didn't find in the gap (5) count as at its edge. That passed our mark. The tests of the method as it's run here weren't blind: the calculation, and our rules for which values count, were refined after results on those cases had been seen, though nothing was fitted to them. Formation energies were checked only for 8 interstitial 3d metals in Si, and were 0.43 eV (16%) from measured ones on average, and mostly too low.", "formation_energies": "They are VASP's, all lowered by 0.02 eV, which is our DFT code's difference from it on single points at a charge of 0, each with its own elements. That is because VASP's PAW files here are lighter."}, "values": {"host_band_gap_in_HSE06_eV": 2.28, "stable_charges": [2, 1, 0], "transition_levels": [{"charges": "+2/+1", "above_valence_band_eV": 0.49, "below_conduction_band_eV": 1.8}, {"charges": "+1/0", "above_valence_band_eV": 1.03, "below_conduction_band_eV": 1.25}], "formation_energy_with_fermi_level_at_valence_band_top_eV": {"+3": 1.83, "+2": 1.21, "+1": 1.69, "0": 2.72, "-1": 5.04, "-2": 7.99}, "formation_energy_with_fermi_level_in_mid_gap_eV": 2.72, "growth_for_these_energies": {"favours_the_defect": "most", "chemical_potentials_from_elements_at_0_K_eV": {"Re": -0.13, "Al": -0.83}, "in_equilibrium_with": ["solid Re₂P from the Materials Project", "solid Re₃P₄ from the Materials Project"]}, "unpaired_electrons": {"+2": 2, "+1": 1, "0": 0}}, "bader_charges": {"method": "Bader's partition of r²SCAN's density in our DFT code, on VASP's structures and spins, in units of e. They are usually much smaller than formal charges.", "by_the_cell's_charge": {"+2": {"guest": 0.75, "atom_that_it_replaces": 2.21, "nearest_neighbours": [{"element": "P", "count": 4, "mean_charge": -1.52, "in_the_perfect_crystal": -2.21}]}, "+1": {"guest": 0.67, "atom_that_it_replaces": 2.21, "nearest_neighbours": [{"element": "P", "count": 4, "mean_charge": -1.64, "in_the_perfect_crystal": -2.21}]}, "0": {"guest": 0.56, "atom_that_it_replaces": 2.21, "nearest_neighbours": [{"element": "P", "count": 4, "mean_charge": -1.75, "in_the_perfect_crystal": -2.21}]}}}, "second_code": {"method": "Our DFT code repeated the stable states in r²SCAN as single points on VASP's structures and spins, with its own PAW files and its own energies of the elements. It then searched each for a lower electronic state, with the spin free and the atoms held. The structures, the band edges, any change in a larger supercell and any hydrogen-like estimate are taken from the first calculation, so those aren't checked.", "levels_above_valence_band": {"(+2/+1)": {"VASP_eV": 0.49, "dft_eV": 0.49, "difference_as_percent_of_the_gap": 0.4}, "(+1/0)": {"VASP_eV": 1.03, "dft_eV": 1.04, "difference_as_percent_of_the_gap": 0.4}}, "formation_energy_from_the_elements_in_mid_gap": {"VASP_eV": 3.44, "dft_eV": 3.43, "difference_as_percent": -0.5}, "search_by_charge": {"+2": "It found no state more than 0.05 eV lower.", "+1": "It found no state more than 0.05 eV lower.", "0": "It found no state more than 0.05 eV lower."}}, "g0w0": {"method": "Our DFT code ran G₀W₀ from r²SCAN, without spin–orbit coupling, on the host's own cell, with a k-mesh of 4×4×4, and on the defect's closed shells, with the supercell's 54 sites and one k-point. A closed shell's quasiparticle gives the level with the atoms held, and our own code corrects that for the cell's size, taking its charge as a point. VASP's energy of the relaxation that follows is added where an electron leaves, and subtracted where one arrives. A level that takes several electrons at once is the mean of its steps. These levels weren't converged in the cell's size or checked against measurements, and a d or f level can depend strongly on the functional from which G₀W₀ starts.", "host's_gap_eV": 2.67, "levels": {"(+1/0)": {"r²SCAN's_level_as_percent_of_HSE06's_gap": 45, "G₀W₀'s_level_above_its_valence_band_eV": 1.22, "as_percent_of_its_gap": 46, "steps": [{"from_charge": 0, "to_charge": 1, "G₀W₀'s_level_with_the_atoms_held_eV": 1.08, "r²SCAN's_relaxation_energy_eV": 0.13, "change_in_a_larger_supercell_eV": 0.01}]}}}}, "HSE06": {"method": {"name": "HSE06 supercell at one k-point, with the atoms relaxed from where r²SCAN left them after a search in PBEsol, and corrected for its size, with r²SCAN's changes of energy in a larger supercell of 128 atoms", "program": "Our DFT code, after the semilocal runs in VASP 6.6.1, with our own scripts for the search, the relaxations and the size correction", "known_error": "As it's run here, against 33 measured levels of 4d and 5d metals on a site (21 in Si or Ge), this method was 0.12 eV off on average, or 10% of the gap (32% at worst), and mostly too high, where guessing mid-gap is 26% off. Any that it didn't find in the gap (6) count as at its edge. That passed our mark. The tests of the method as it's run here weren't blind: the calculation, and our rules for which values count, were refined after results on those cases had been seen, though nothing was fitted to them."}, "values": {"host_band_gap_eV": 2.28, "stable_charges": [2, 1, 0, -1], "transition_levels": [{"charges": "+2/+1", "above_valence_band_eV": 0.33, "below_conduction_band_eV": 1.96}, {"charges": "+1/0", "above_valence_band_eV": 0.93, "below_conduction_band_eV": 1.35}, {"charges": "0/-1", "above_valence_band_eV": 2.26, "below_conduction_band_eV": 0.02}], "capture_of_a_carrier": {"charge_before": 1, "captures": "electron", "zero_phonon_line_eV": 1.35, "relaxation_energy_eV": 0.13, "mean_phonon_energy_meV": null, "huang_rhys_factor": null, "classical_barrier_to_nonradiative_capture_eV": null, "emission_peak_if_radiative_eV": 1.22, "emission_width_at_300_K_eV": 0.19}}}, "DD-RSH-CAM": {"method": {"name": "DD-RSH-CAM supercell at one k-point, with the atoms relaxed from where r²SCAN left them after a search in PBEsol, and corrected for its size, with r²SCAN's changes of energy in a larger supercell of 128 atoms", "program": "Our DFT code, after the semilocal runs in VASP 6.6.1, with our own scripts for the search, the relaxations and the size correction", "known_error": "As it's run here, against 31 measured levels of 4d and 5d metals on a site (21 in Si or Ge), this method was 0.17 eV off on average, or 13% of the gap (32% at worst), and mostly too high, where guessing mid-gap is 25% off. Any that it didn't find in the gap (6) count as at its edge. That passed our mark. It gave no value for 2 more. The tests of the method as it's run here weren't blind: the calculation, and our rules for which values count, were refined after results on those cases had been seen, though nothing was fitted to them."}, "values": {"host_band_gap_eV": 2.49, "stable_charges": [2, 1, 0, -1], "transition_levels": [{"charges": "+2/+1", "above_valence_band_eV": 0.45, "below_conduction_band_eV": 2.04}, {"charges": "+1/0", "above_valence_band_eV": 1.03, "below_conduction_band_eV": 1.46}, {"charges": "0/-1", "above_valence_band_eV": 2.38, "below_conduction_band_eV": 0.11}]}}}, "formation_energy_from_the_elements_in_mid_gap": {"about": "The guest comes from its element at 0 K, and any atom that it replaces returns to its own, so no compound limits their chemical potentials. The Fermi level is in the middle of HSE06's gap, and each method has its own lowest charge there. The elements have r²SCAN's structures and magnetic orders in each method, but for weak moments and moves worth under 0.05 eV, and any change that r²SCAN found in a larger supercell is added in each. Unless it's noted otherwise, the r²SCAN and rev-vdW-DF2 values are VASP's, shifted by our DFT code's difference from it on single points in r²SCAN. The HSE06 value comes from the same code and supercells as its levels, with no dispersion forces. The rev-vdW-DF2 value comes from single points in VASP on r²SCAN's structures and spins, at each charge within 0.5 eV of the lowest in r²SCAN. HSE06's and rev-vdW-DF2's formation energies haven't been checked against measurements. HSE06's value rests on elemental Re, and a hybrid is poorly suited to a metal with partly filled d bands.", "r²SCAN": {"program": "VASP, shifted towards our DFT code", "charge": 0, "energy_eV": 3.43}, "HSE06": {"program": "our DFT code", "charge": 0, "energy_eV": 3.44, "by_charge_with_fermi_level_at_valence_band_top_eV": {"+2": 2.18, "+1": 2.5, "0": 3.44, "−1": 5.7}}, "rev-vdW-DF2": {"program": "VASP, shifted towards our DFT code", "charge": 0, "energy_eV": 3.52}, "agreement": {"on_the_sign": "they agree", "spread_eV": 0.09, "spread_as_percent_of_the_mean_size": 3}}, "explaining_quantities": {"about": "These are for the first supercell, and the charges that came out stable, except those whose energy is only an estimate. Each functional relaxes from the last one's structure, and stops once it's predicted to gain under 8 meV more (16 in r²SCAN, after its first step), so distances may be a few hundredths of an Å off its own minimum, or still the last one's. One k-point can split bonds that should be equal, by as much as 6% for a soft centre in a narrow gap, and so a splitting of that size doesn't show a real distortion. A guest's move off its site may be false too. Orbitals are Kohn–Sham ones at the supercell's one k-point, which misses the band edges, and count from that functional's own valence-band top with no correction for the cell's charge, so they aren't transition levels. The nearest atoms needn't all be bonded.", "host_band_edges_on_r²SCAN's_structure_with_the_mean_potentials_aligned": {"r²SCAN": {"valence_band_top_eV": 0.0, "conduction_band_bottom_eV": 1.93}, "HSE06": {"valence_band_top_eV": -0.3, "conduction_band_bottom_eV": 1.98}}, "host_static_permittivity_in_r²SCAN_principal_values": [9.5, 9.5, 9.5], "r²SCAN": {"moments_and_shares": "within VASP's atomic spheres", "nearest_atoms_of_the_replaced_atom_Å": {"P": [2.37, 2.37, 2.37, 2.37]}, "by_charge": {"+2": {"nearest_atoms_Å": {"P": [2.32, 2.32, 2.33, 2.33]}, "guest_off_its_site_Å": 0.04, "largest_move_of_a_host_atom_Å": 0.08, "the_cell's_moment_μB": 2, "moment_on_the_guest_μB": 1.38, "highest_filled_orbital": {"eV": -0.22, "percent_on_the_guest": 13}, "lowest_empty_orbital": {"eV": 0.7, "percent_on_the_guest": 76}}, "+1": {"nearest_atoms_Å": {"P": [2.33, 2.33, 2.33, 2.34]}, "guest_off_its_site_Å": 0.03, "largest_move_of_a_host_atom_Å": 0.06, "the_cell's_moment_μB": 1, "moment_on_the_guest_μB": 0.73, "highest_filled_orbital": {"eV": 0.61, "percent_on_the_guest": 76}, "lowest_empty_orbital": {"eV": 0.95, "percent_on_the_guest": 78}}, "0": {"nearest_atoms_Å": {"P": [2.32, 2.32, 2.34, 2.34]}, "guest_off_its_site_Å": 0.01, "largest_move_of_a_host_atom_Å": 0.05, "the_cell's_moment_μB": 0, "highest_filled_orbital": {"eV": 0.88, "percent_on_the_guest": 78}, "lowest_empty_orbital": {"eV": 1.9, "percent_on_the_guest": 66}}}}, "HSE06": {"moments_and_shares": "Hirshfeld's and Voronoi's, in our DFT code", "nearest_atoms_of_the_replaced_atom_Å": {"P": [2.37, 2.37, 2.37, 2.37]}, "by_charge": {"+2": {"nearest_atoms_Å": {"P": [2.3, 2.3, 2.31, 2.31]}, "guest_off_its_site_Å": 0.05, "largest_move_of_a_host_atom_Å": 0.11, "the_cell's_moment_μB": 2, "moment_on_the_guest_μB": 1.3, "highest_filled_orbital": {"eV": -0.27, "percent_on_the_guest": 1}, "lowest_empty_orbital": {"eV": 1.17, "percent_on_the_guest": 48}}, "+1": {"nearest_atoms_Å": {"P": [2.31, 2.31, 2.31, 2.31]}, "guest_off_its_site_Å": 0.03, "largest_move_of_a_host_atom_Å": 0.09, "the_cell's_moment_μB": 1, "moment_on_the_guest_μB": 0.69, "highest_filled_orbital": {"eV": 0.38, "percent_on_the_guest": 44}, "lowest_empty_orbital": {"eV": 1.48, "percent_on_the_guest": 49}}, "0": {"nearest_atoms_Å": {"P": [2.31, 2.31, 2.32, 2.33]}, "guest_off_its_site_Å": 0.01, "largest_move_of_a_host_atom_Å": 0.06, "the_cell's_moment_μB": 0, "highest_filled_orbital": {"eV": 0.71, "percent_on_the_guest": 48}, "lowest_empty_orbital": {"eV": 2.34, "percent_on_the_guest": 30}}, "-1": {"nearest_atoms_Å": {"P": [2.31, 2.31, 2.32, 2.33]}, "guest_off_its_site_Å": 0.09, "largest_move_of_a_host_atom_Å": 0.11, "the_cell's_moment_μB": 1, "moment_on_the_guest_μB": 0.47, "highest_filled_orbital": {"eV": 1.68, "percent_on_the_guest": 34}, "lowest_empty_orbital": {"eV": 2.67, "percent_on_the_guest": 21}}}}, "DD-RSH-CAM": {"moments_and_shares": "Hirshfeld's and Voronoi's, in our DFT code", "nearest_atoms_of_the_replaced_atom_Å": {"P": [2.37, 2.37, 2.37, 2.37]}, "by_charge": {"+2": {"nearest_atoms_Å": {"P": [2.31, 2.31, 2.31, 2.31]}, "guest_off_its_site_Å": 0.06, "largest_move_of_a_host_atom_Å": 0.11, "the_cell's_moment_μB": 2, "moment_on_the_guest_μB": 1.41, "highest_filled_orbital": {"eV": -0.28, "percent_on_the_guest": 1}, "lowest_empty_orbital": {"eV": 1.51, "percent_on_the_guest": 48}}, "+1": {"nearest_atoms_Å": {"P": [2.3, 2.31, 2.31, 2.31]}, "guest_off_its_site_Å": 0.04, "largest_move_of_a_host_atom_Å": 0.09, "the_cell's_moment_μB": 1, "moment_on_the_guest_μB": 0.74, "highest_filled_orbital": {"eV": 0.29, "percent_on_the_guest": 42}, "lowest_empty_orbital": {"eV": 1.78, "percent_on_the_guest": 48}}, "0": {"nearest_atoms_Å": {"P": [2.31, 2.31, 2.32, 2.33]}, "guest_off_its_site_Å": 0.01, "largest_move_of_a_host_atom_Å": 0.06, "the_cell's_moment_μB": 0, "highest_filled_orbital": {"eV": 0.57, "percent_on_the_guest": 46}, "lowest_empty_orbital": {"eV": 2.59, "percent_on_the_guest": 28}}, "-1": {"nearest_atoms_Å": {"P": [2.31, 2.31, 2.32, 2.33]}, "guest_off_its_site_Å": 0.08, "largest_move_of_a_host_atom_Å": 0.11, "the_cell's_moment_μB": 1, "moment_on_the_guest_μB": 0.49, "highest_filled_orbital": {"eV": 1.65, "percent_on_the_guest": 34}, "lowest_empty_orbital": {"eV": 2.91, "percent_on_the_guest": 19}}}}}, "structure": {"host": {"relaxed_in": "r²SCAN", "relaxed_by": "our DFT code", "cell": {"a": 5.478}, "sites": [["Al", "4a", 0, 0, 0], ["P", "4c", 0.25, 0.25, 0.25]], "starting_structure": "a measured one from the Crystallography Open Database"}, "defect_in_r²SCAN": {"supercell_vectors_Å": [[-8.218, 0.0, 8.218], [0.0, 8.218, 8.218], [-8.218, 8.218, 0.0]], "the_16_nearest_atoms_from_the_guest_by_charge_Å": {"+2": [["P", -1.32, 1.37, -1.32], ["P", 1.32, 1.38, 1.32], ["P", 1.36, -1.31, -1.36], ["P", -1.37, -1.31, 1.35], ["Al", 2.77, -2.74, 0.05], ["Al", 0.05, -2.74, 2.77], ["Al", -2.78, -2.73, -0.06], ["Al", -0.06, -2.73, -2.78], ["Al", 2.76, -0.01, 2.76], ["Al", -2.77, -0.01, -2.77], ["Al", -2.78, 0.1, 2.77], ["Al", 2.77, 0.1, -2.78], ["Al", -0.06, 2.81, 2.76], ["Al", 2.76, 2.81, -0.07], ["Al", -2.77, 2.81, 0.06], ["Al", 0.05, 2.81, -2.77]], "+1": [["P", 1.37, -1.33, -1.34], ["P", -1.37, -1.33, 1.34], ["P", 1.33, 1.39, 1.32], ["P", -1.34, 1.38, -1.33], ["Al", -0.04, -2.72, -2.76], ["Al", 0.03, -2.73, 2.76], ["Al", 2.75, 0.01, 2.75], ["Al", -2.77, -2.73, -0.04], ["Al", 2.77, -2.74, 0.03], ["Al", -2.75, 0.01, -2.76], ["Al", 2.75, 0.07, -2.76], ["Al", -2.75, 0.07, 2.76], ["Al", 2.75, 2.78, -0.04], ["Al", -2.75, 2.78, 0.04], ["Al", -0.04, 2.78, 2.76], ["Al", 0.03, 2.78, -2.76]], "0": [["P", 1.34, -1.34, -1.34], ["P", -1.34, -1.34, 1.34], ["P", 1.34, 1.36, 1.34], ["P", -1.34, 1.36, -1.34], ["Al", -0.01, -2.74, -2.74], ["Al", -2.74, -2.74, -0.01], ["Al", 2.74, 0.02, -2.74], ["Al", 2.74, -2.74, 0.02], ["Al", -2.74, 0.02, 2.74], ["Al", -2.74, 0.01, -2.74], ["Al", 0.01, -2.74, 2.74], ["Al", 2.75, 0.01, 2.75], ["Al", -2.74, 2.75, 0.02], ["Al", 0.01, 2.75, -2.74], ["Al", 2.75, 2.75, -0.01], ["Al", -0.01, 2.75, 2.75]]}}}, "notes": {"on all the methods": ["Charges from +4 to −4 were calculated, in a supercell of 54 atoms whose images lie 11.6 Å apart. There, at one mean-value k-point, away from Γ, VASP relaxed 52 defect structures with PBEsol, and then, with r²SCAN, the best at each charge that the defect held. A relaxation stops, often at its first step in the second functional, once it is predicted to gain under 4 meV more in the first or 8 meV in the second (16 after its first step), and that gain is counted. One that runs out of steps may have up to 50 meV left. The size correction (after Kumagai and Oba) uses a static permittivity of 9.5. Of the structures in PBEsol, 16 began from random distortions, at charges of +2, +1, 0 and −1. Where PBEsol left other forms near the best there, the lowest few were relaxed in r²SCAN too. That stage found no clearly lower state that is counted.", "Only the nearest neighbours are listed, so longer bonds may be left out.", "Every value leaves out spin–orbit coupling, which in r²SCAN narrows the host's gap by 0.02 eV (1%). It is strong in the 5d shell of Re, so any level or spin that involves that shell is less sure.", "The host was relaxed with its symmetry kept. On a coarser k-mesh that both codes took, VASP's gap with the supercell's PAW files differs from our DFT code's in HSE06 by +0.004 eV (+0.2%), and in DD-RSH-CAM by +0.014 eV (+0.6%).", "DD-RSH-CAM's share of exact exchange comes from the electronic permittivity in r²SCAN, and wasn't made self-consistent. Fitted to the screening in the random-phase approximation on r²SCAN's bands, its inverse range is 1.23 Å⁻¹.", "The search can still miss a lower structure. In 91 settled defects of a random sample, twelve further random starting structures at each charge that they held lowered the least energy at some Fermi level by over 0.1 eV in 11, in r²SCAN's first supercell. The median of those falls was 0.4 eV (17% of the gap), and the largest 1.9 eV. Counting unstable charges too, 27 of 424 states fell by over 0.1 eV. This record's values include no such further random structures.", "To scale any error here, 0.1 eV is 4.4% of this crystal's gap in HSE06. The tests and other runs of ours that the methods' notes cite mostly used earlier builds of the programs."], "on r²SCAN": ["Aligned by the mean electrostatic potential, HSE06's valence-band top lies 0.30 eV below r²SCAN's, and its conduction-band bottom 0.05 eV above r²SCAN's, whose gap is 1.93 eV with the supercell's settings. Unless it is said below, a deep level stays put while those edges move, so its depth changes by that edge's shift.", "With r²SCAN, VASP also relaxed the states that are stable or nearly so in a larger supercell, of 128 atoms whose images lie 15.5 Å apart, and corrected them likewise. That changed their energies by −0.01 eV at +2, +0.03 eV at +1, +0.04 eV at 0 and +0.11 eV at −1. The results include those changes, while the structures and the relaxation that follows a capture are the first cell's. Any other charge takes the change of the nearest one that was repeated. Counting from the valence-band top, the first cell alone gave (+2/+1) at 0.45 eV; (+1/0) at 1.03 eV; (0/−1) at 2.24 eV.", "No negative state was found to be stable in the gap (though the crossing (0/−1) lies only 0.03 eV inside the conduction band).", "At a charge of +2, with two unpaired electrons and 85% of the atoms' spin on one Re, it has 4 P at 2.33 Å, where Al had 4 P at 2.37 Å. At a charge of +1, with one unpaired electron and 84% of the atoms' spin on one Re, it has 4 P at 2.33 Å, where Al had 4 P at 2.37 Å. At a charge of 0, it has 4 P at 2.33 Å, where Al had 4 P at 2.37 Å.", "Of that relaxation, 0.06 eV is the correction for the cell's size, mostly for the ions' polarisation beyond it. The motion and its forces are only those within the cell. By the forces that set off that motion, the phonons' mean energy is 44 meV, and so the Huang–Rhys factor is 3.8. That makes the band 0.20 eV wide at half its height in the cold, and 0.24 eV at 300 K. The two states' parabolas cross 1.8 eV up, which is the classical barrier to capture without light. Any error in HSE06's gap passes into these energies. Stiff modes rule the phonons' mean energy, so the Huang–Rhys factor is a lower bound. This isn't the light of a transition within Re's own d or f shells, which wasn't calculated. In our tests of an earlier version of this method in GaN, emission peaks were 0.15 to 0.9 eV too low, or 4 to 26% of its gap.", "Where Re has a partly filled d or f shell, its levels are less sure, since r²SCAN misplaces such a shell.", "With the Fermi level at the valence-band top, the formation energy is 2.77 eV at a charge of +4, 11.45 eV at −3 and 15.24 eV at −4. By these runs those charges are never stable, and in a larger cell the defect may not keep them.", "The chemical potentials rest on energies at 0 K in r²SCAN, by our DFT code, of the elements, the host and any competing phases, each relaxed within its symmetry and searched for lower magnetic states in small cells. Those phases were picked from lists of known and predicted crystals by earlier calculations and learned potentials' estimates, so one may have been missed. Unmeasured cells that seem to be only the host with a little of the guest weren't counted."], "on HSE06": ["Our DFT code then relaxed the perfect cell and eleven of the defect's structures in HSE06, on the same lattice. The perfect cell's atoms hardly moved. The valence-band top is the perfect cell's highest level, moved by HSE06's step from its k-point to the true top, and the gap of 2.3 eV is HSE06's by our DFT code.", "At each structure's end our DFT code searched for a lower electronic state, with the net spin free. The atoms were held in that search, so it can miss a state that is lower only once they have moved. For the states that count it found none more than 0.03 eV lower.", "With r²SCAN, VASP also relaxed the states that are stable or nearly so in a larger supercell, of 128 atoms whose images lie 15.5 Å apart, and corrected them likewise. That changed their energies by −0.01 eV at +2, +0.03 eV at +1, +0.04 eV at 0 and +0.11 eV at −1. HSE06 wasn't run in that cell, and its energies at those charges are given the same changes. Any other charge takes the change of the nearest one that was repeated.", "As the Fermi level rises through the gap, the defect's charge goes from +2 to +1, then 0, then −1. (+2/+1) lies 0.33 eV above the valence-band top and 1.96 eV below the conduction-band bottom. (+1/0) lies 0.93 eV above the valence-band top and 1.35 eV below the conduction-band bottom. (0/−1) lies 2.26 eV above the valence-band top and 0.02 eV below the conduction-band bottom.", "Counting from the valence-band top, the study from r²SCAN's energies, in the same gap, has (+2/+1) at 0.49 eV; (+1/0) at 1.03 eV.", "At a charge of +2, with two unpaired electrons and 65% of the atoms' spin on one Re, it has 4 P at 2.30 Å, where Al had 4 P at 2.37 Å. At a charge of +1, with one unpaired electron and 68% of the atoms' spin on one Re, it has 4 P at 2.31 Å, where Al had 4 P at 2.37 Å. At a charge of 0, it has 4 P at 2.32 Å, where Al had 4 P at 2.37 Å. At a charge of −1, with one unpaired electron and 47% of the atoms' spin on one Re, it has 4 P at 2.32 Å, where Al had 4 P at 2.37 Å.", "The defect's own relaxation in HSE06 gained 0.03 eV at +4, 0.01 eV at +3, 0.01 eV at +2, 0.01 eV at +1, 0.01 eV at 0, 0.01 eV at −1, 0.01 eV at −2, 0.01 eV at −3 and 0.01 eV at −4.", "At a charge of +1 the defect can capture an electron from the conduction-band bottom, which frees 1.35 eV. The atoms then move, by 0.7 amu^½ Å in mass-weighted distance, and give 0.13 eV to phonons, so the emission peaks at 1.22 eV. Of that relaxation, 0.06 eV is the correction for the cell's size, mostly for the ions' polarisation beyond it. The motion and its forces are only those within the cell. They relax too little within the cell for the phonons' energy to be told from noise, but by a classical estimate the band is 0.19 eV wide at half its height at 300 K. As it came, that energy is 46 meV, for a Huang–Rhys factor of 2.8, which is only for information. The two states' parabolas cross 2.9 eV up, which is the classical barrier to capture without light. Any error in HSE06's gap passes into these energies. This isn't the light of a transition within Re's own d or f shells, which wasn't calculated. With so little relaxation the barrier can't be told from noise either. This hybrid's light, as it's calculated here, wasn't checked against measurement.", "Where Re has a partly filled d or f shell, its levels are less sure, since its starting structures and spins come from semilocal functionals, and a hybrid too can misplace such a shell.", "The level (0/−1) lies so near the conduction-band bottom that the charge −1 may not be stable."], "on DD-RSH-CAM": ["Our DFT code then relaxed the perfect cell and eleven of the defect's structures in DD-RSH-CAM, on the same lattice. The perfect cell's atoms hardly moved. The valence-band top is the perfect cell's highest level, moved by DD-RSH-CAM's step from its k-point to the true top, and the gap of 2.5 eV is DD-RSH-CAM's by our DFT code. DD-RSH-CAM's share of exact exchange falls from 100% at short range to 14% at long range, which is the inverse of the crystal's electronic permittivity, and is half way between at 0.4 Å.", "At each structure's end our DFT code searched for a lower electronic state, with the net spin free. The atoms were held in that search, so it can miss a state that is lower only once they have moved. For the states that count it found none more than 0.03 eV lower.", "With r²SCAN, VASP also relaxed the states that are stable or nearly so in a larger supercell, of 128 atoms whose images lie 15.5 Å apart, and corrected them likewise. That changed their energies by −0.01 eV at +2, +0.03 eV at +1, +0.04 eV at 0 and +0.11 eV at −1. DD-RSH-CAM wasn't run in that cell, and its energies at those charges are given the same changes. Any other charge takes the change of the nearest one that was repeated.", "Counting from the valence-band top, the study from r²SCAN's energies, in HSE06's gap of 2.3 eV, has (+2/+1) at 0.49 eV; (+1/0) at 1.03 eV.", "At a charge of +2, with two unpaired electrons and 70% of the atoms' spin on one Re, it has 4 P at 2.31 Å, where Al had 4 P at 2.37 Å. At a charge of +1, with one unpaired electron and 72% of the atoms' spin on one Re, it has 4 P at 2.31 Å, where Al had 4 P at 2.37 Å. At a charge of 0, it has 4 P at 2.32 Å, where Al had 4 P at 2.37 Å. At a charge of −1, with one unpaired electron and 49% of the atoms' spin on one Re, it has 4 P at 2.32 Å, where Al had 4 P at 2.37 Å.", "The defect's own relaxation in DD-RSH-CAM gained 0.03 eV at +4, 0.01 eV at +3, 0.00 eV at +2, 0.01 eV at +1, 0.01 eV at 0, 0.01 eV at −1, 0.01 eV at −2, 0.01 eV at −3 and 0.01 eV at −4.", "Of that relaxation, 0.06 eV is the correction for the cell's size, mostly for the ions' polarisation beyond it. The motion and its forces are only those within the cell. They relax too little within the cell for the phonons' energy to be told from noise, but by a classical estimate the band is 0.19 eV wide at half its height at 300 K. As it came, that energy is 46 meV, for a Huang–Rhys factor of 2.8, which is only for information. The two states' parabolas cross 3.5 eV up, which is the classical barrier to capture without light. Any error in DD-RSH-CAM's gap passes into these energies. This isn't the light of a transition within Re's own d or f shells, which wasn't calculated. With so little relaxation the barrier can't be told from noise either. This hybrid's light, as it's calculated here, wasn't checked against measurement.", "Where Re has a partly filled d or f shell, its levels are less sure, since its starting structures and spins come from semilocal functionals, and a hybrid too can misplace such a shell.", "The level (0/−1) lies so near the conduction-band bottom that the charge −1 may not be stable."]}, "run_times": ["HSE06 single point, with a search for lower states, in our DFT code, 2 runs (54 atoms): 110 to 373 s each on 8 vCPUs (Intel Xeon).", "HSE06 relaxation, with a search for lower states, in our DFT code, 12 runs (54 atoms): 53 to 780 s each on 8 vCPUs (AMD EPYC, Intel Xeon).", "HSE06 band edges of the host in our DFT code (2 atoms): 23 s on 16 vCPUs (Intel Xeon).", "DD-RSH-CAM single point, with a search for lower states, in our DFT code, 2 runs (54 atoms): 180 to 457 s each on 8 vCPUs (Intel Xeon).", "DD-RSH-CAM relaxation, with a search for lower states, in our DFT code, 12 runs (54 atoms): 157 to 1,539 s each on 8 vCPUs (AMD EPYC, Intel Xeon).", "DD-RSH-CAM band edges of the host in our DFT code (2 atoms): 28 s on 16 vCPUs (Intel Xeon).", "HSE06 single point of a reference in our DFT code, 2 runs (1 to 2 atoms): 9 to 20 s each on 8 vCPUs (AMD EPYC).", "r²SCAN single point, with a search for lower states, in our DFT code, 4 runs (54 atoms): 25 to 99 s each on 8 vCPUs (AMD EPYC, Intel Xeon).", "r²SCAN single point of a reference in our DFT code, 2 runs (1 to 2 atoms): 3 to 13 s each on 8 vCPUs (AMD EPYC, Intel Xeon).", "G₀W₀ of the host in our DFT code (2 atoms): 11 s on 16 vCPUs (AMD EPYC).", "G₀W₀ of a doped supercell in our DFT code (54 atoms): 36 s on 16 vCPUs (AMD EPYC)."]}